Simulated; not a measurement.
{"formula": "Sc2Cr2C3", "space_group": "C2/m", "property": "plasma frequency and Fermi velocity", "method": {"name": "r²SCAN", "program": "The DFT code and BoltzTraP2 26.3.1", "known_error": "In our tests on 28 metals, its plasma frequencies missed the measured ones by 13% in the median and were mostly too high, most of all in the magnets Fe and FeSn, at 1.7 and 2.6 times the measured."}, "notes": ["BoltzTraP2 interpolated the bands from 1886 irreducible k-points. The sums over the Fermi surface are at 300 K, without spin–orbit coupling. The plasma frequency is Drude's, unscreened. All electrons are taken to have one mean free path λ, which isn't calculated. Correlations that make electrons heavier are left out.", "These are the figures of the magnetic order that is given, and can change much with that order.", "The remaining notes are on the crystal's structure and ground state.", "r²SCAN puts the magnetic metals Cr, Fe and Co too low in energy beside many of their compounds, so one that has been made can seem unstable, most of all where that element is among its competing phases."], "caution": "The crystal's structure or ground state is in some doubt; see the notes after the results.", "structure": {"cell": {"a": 10.368, "b": 3.165, "c": 5.273, "beta": 108.33}, "sites": [["Sc", "4i", 0.386, 0, 0.6867], ["Cr", "4i", 0.1508, 0, 0.8767], ["C", "2a", 0, 0, 0], ["C", "4i", 0.2773, 0, 0.2453]], "relaxed_in": "r²SCAN", "starting_structure": "a calculated one, made by putting other elements into a structure from the Materials Project or the Crystallography Open Database and relaxing it with the learned potential PET-OMat"}, "values": {"plasma_frequency_eV": 2.03, "rms_fermi_velocity_1e5_m_per_s": 2.17, "resistivity_times_mean_free_path_1e-16_ohm_m2": 30.1, "lowest_plasma_frequency_eV": 1.45, "highest_plasma_frequency_eV": 2.55, "resistivity_times_mean_free_path_along_best_axis_1e-16_ohm_m2": 19.2, "resistivity_times_mean_free_path_along_worst_axis_1e-16_ohm_m2": 59.0}, "ground_state": {"method": "r²SCAN", "program": "dft", "energy_above_hull_meV_per_atom": 29, "magnetic_order": "antiferromagnetic", "kind_of_order_is_decided_in_this_method": false}, "notes_on_the_results": {"notes": ["The plasma frequency is 2.55 eV at 11° from [10−1], 1.95 along b and 1.45 at 27° from [101], with a root mean square of 2.03. On their own k-mesh, these sums have 0.39 states per eV and atom at the Fermi level.", "The resistivity times λ is 19.2 × 10⁻¹⁶ Ω m² at 4° from [10−1], 32.6 along b and 59.0 at 27° from the normal to the ab plane, with a harmonic mean of 30.1.", "The remaining notes are on the crystal's structure and ground state.", "The crystal lies 29 meV per atom above another structure of this formula, one built by analogy with a form of Sc₂V₂C₃, in space group C2/m too but with its atoms arranged differently.", "The magnetic order is undecided, since the lowest states are too close to rank with confidence. DFT often gives a metal weak moments that the real one lacks, so this one's may not be real."]}, "run_times": {"this_property": ["r²SCAN single point with band energies, 6 runs (7 atoms, 1,120 k-points, spin-polarised): from 34 s (bands at 320 k-points) to 45 s (bands at 704 k-points) on 16 vCPUs (AMD EPYC), summing to 4.0 min.", "BoltzTraP2, band interpolation and Boltzmann transport, 3 runs (7 atoms, 8 bands): from 4 s (262 irreducible k-points) to 16 s (1,886 irreducible k-points) on 4 vCPUs (AMD EPYC), summing to 26 s.", "Together these used 65 vCPU-minutes."]}}